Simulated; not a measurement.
{"formula": "Ca2AgAtO6", "space_group": "R3", "property": "optical response and colour of a metal", "method": {"name": "r²SCAN", "program": "dft", "known_error": "In our tests on 21 metals, its reflectance near 633 nm missed the measured one by 4 percentage points in the median, but by 19 to 28 in copper, TiN and AuAl₂, and in an earlier test by 38 in VN."}, "notes": ["The spectrum is that of independent particles, without local fields or spin–orbit coupling. The free electrons' damping isn't calculated, but taken as 0.1 eV. The transitions between bands are smeared by 0.1 eV, and their lifetimes, which would smooth peaks and dips, are left out.", "A reflectance is a flat surface's at normal incidence, and the colour is that of its mirror reflection in daylight. They and ε are means over polarisations. The film is free-standing and has that mean ε, and the sunlight is AM1.5G. The sphere is far smaller than the wavelength, and a value for a range is a mean over photon energy.", "The remaining notes are on the crystal's structure and ground state.", "Nearly all the compounds of At from which the hull is built are copies of like elements' compounds, so a missing competing phase is likelier than usual.", "Spin–orbit coupling, left out unless a result names it, is strong in At. In our r²SCAN tests it raised four astatides' formation energies by 0.2 eV per At atom, lowered KAtF₄'s by as much, and narrowed the astatides' gaps by up to 0.9 eV.", "r²SCAN puts Cu's and Ag's filled d levels too high, so such a compound's gap is typically 0.8 to 1.5 eV too narrow, and can close."], "caution": "Some of these results are doubtful; see the notes after them.", "values": {"unscreened_plasma_energy_of_free_electrons_eV": null, "polarisation_of_plasmon_and_onset": "none, as they are those of the mean ε", "lowest_plasmon_eV": null, "interband_onset_eV": null, "reflectance_percent": {"450 nm": 12, "550 nm": 15, "633 nm": 12, "650 nm": 12}, "permittivity_at_633_nm": {"ε1": 1.9, "ε2": 2.1}, "interband_ε2": {"0.5 eV": 4.9, "0.75 eV": 5.7, "1 eV": 8.6, "1.25 eV": 9.0, "1.5 eV": 8.2, "2 eV": 2.1, "3 eV": 1.8, "5 eV": 1.3}, "colour_CIELAB": {"L*": 44, "a*": -7, "b*": 5, "C*": 9}, "sunlight_absorbed_by_an_opaque_piece_percent": 76, "daylight_through_a_10_nm_film_percent": 76, "width_of_hyperbolic_range_eV": 0.0, "absorption_of_a_small_sphere_in_water_um2_per_um3": {"400 to 700 nm": 15, "700 to 1350 nm": 12}, "mean_interband_ε2_from_800_to_2500_nm": 7.5}, "structure": {"cell": {"a": 5.784, "c": 14.871}, "sites": [["Ag", "3a", 0, 0, 0], ["Ca", "3a", 0, 0, 0.2177], ["Ca", "3a", 0, 0, 0.725], ["At", "3a", 0, 0, 0.512], ["O", "9b", 0.017, 0.7353, 0.5983], ["O", "9b", 0.0614, 0.3461, 0.1077]], "relaxed_in": "r²SCAN", "starting_structure": "a guess, made by putting other elements into another crystal's structure, with its cell estimated from like compounds, by learned potentials and a fit to DFT's volumes"}, "ground_state": {"method": "r²SCAN", "program": "dft", "energy_above_hull_meV_per_atom": 56, "magnetic_order": "none"}, "notes_on_the_results": {"notes": ["In this method it is a semimetal, whose few free carriers depend on how the Fermi level is smeared. Their plasma energy comes out about 0.3 eV (0.3 across c and 0.4 along c), which is too rough to count as a value, and the plasmon gets none either.", "Up to 8 eV, the mean ε₂ of the transitions between bands has local peaks of 9.1 at 1.2 eV, 3.0 at 2.4 eV and 6.4 at 7.4 eV. It is already over 1 at 0.3 eV, the lowest energy that is looked at, so no onset is given. But it falls under 1 higher up. Counting only energies below 5 eV, it stays there longest from 3.72 eV, and that stretch ends at 4.90 eV.", "At 633 nm, depending on the polarisation, it reflects 9% across c and 18% along c, a contrast of 9 points.", "Between 0.5 and 5 eV, a small sphere of it in water absorbs with its most prominent peak at 1.75 eV, where its cross-section for each volume is 30 μm² per μm³ and ε is −1.0 + 3.6i for the polarisation that absorbs most. The sphere's plasmon needs ε₁ near −3.5 and a small ε₂.", "From 1.61 eV to 1.81 eV, ε₁ is negative for one polarisation and positive for another. But to count as hyperbolic it has to be larger in size than ε₂ in both, and no such range is 0.05 eV wide. Within that stretch it comes nearest at 1.74 eV, where ε is −1.2 + 3.9i across c and 1.2 + 4.0i along c.", "The remaining notes are on the crystal's structure and ground state.", "Spin–orbit coupling takes the ground state's density of states at the Fermi level from 0.06 to 0.04 per eV per atom."]}, "run_times": {"this_property": ["r²SCAN single point with independent-particle optics (10 atoms, 432 k-points, 55 empty bands, k·p interpolation between the k-points): 44 min on 4 vCPUs (Intel Xeon)."]}}